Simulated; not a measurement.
{"material": "Cr₃Ge on AlGaSb₂(110)", "family": "metallic compounds on III–V and II–VI semiconductors", "design": {"semiconductor": "AlGaSb2", "face": "(110)", "contact": "Cr3Ge"}, "name": "Cr₃Ge on AlGaSb₂(110)", "semiconductor": "AlGaSb2", "semiconductor_face": "(110)", "contact": "Cr3Ge", "contact_structure": "A15", "contact_space_group": "Pm-3n", "spin": "none, so any magnetic order is left out", "terminating_element": null, "segregated_element": null, "method": "Periodic cells of alternating semiconductor and contact, each with two interfaces and its own orientation of the contact, which takes the strain. The learned potential PET-MAD chose each cell's endings and arrangement. Our DFT code then relaxed all but the semiconductor's middle in r²SCAN (PAW, 480 eV). A barrier joins r²SCAN's Fermi level to the bulk's HSE06 band edges through the electrostatic potential in that middle, with spin–orbit coupling in the valence edge. It and the interface energy are means of the cell's two interfaces. The interface energy is against the bulk semiconductor and the strained contact, whose strain energy is the learned potential's, at the chemical potentials given, which are in the middle of any range that is left free, and against the pure element for any added atoms. That with no reservoir has each cell at the potentials that favour it least, of those that the two crystals allow with the difference between the two mixed elements held as given. A relaxation has settled once its forces are under 0.12 eV/Å and the next step promises under 0.03 eV, or once they are under 0.35 eV/Å and two steps have gained under 0.03 eV.", "check_against_measurements": {"summary": "This method failed its comparison with measurements on such contacts. Against 47 published barriers of cleanly laid contacts on III–V crystals, nearly all pure metals and two on an antimony-covered face, it was 0.30 eV off (root mean square), and 0.19 eV too low on average. The difference between two contacts on one crystal was 0.22 eV off, which is worse than the 0.17 eV of predicting none, though the difference between two semiconductors under one metal did beat that. These compounds, the ordered alloys and interface energies are unchecked. So these values are this method's, and aren't known to be a real contact's.", "properties": {}}, "notes": ["every interface is clean and at 0 K; the search lets the outer 3 to 4 Å of each crystal mix, which for a reactive metal can take up most or all of the contact, as that may be only 11 Å thick", "the search is short and can miss the lowest arrangement, and the barriers have no image lowering or band bending", "the k-mesh is shifted to leave out the zone's centre, so states at a band's very edge aren't sampled; a negative barrier means that the Fermi level lies in the band, and its size is rough", "VASP supplied the band edges' small steps from the k-mesh to the true extrema, and the spin–orbit shift", "the two mixed elements' chemical potentials differ as the energies of formation of AlSb and GaSb do, or as nearly as the contact allows", "AlGaSb₂ is an ordered crystal, which stands for the alloy with equal parts", "a parent compound's calculated gap is 0.2 to 0.4 eV too narrow, so this crystal's is probably narrower than the real alloy's"], "electron_barrier_eV": 0.43, "hole_barrier_eV": 0.42, "hse06_band_gap_eV": 0.85, "interface_energy_J_per_m2": 1.56, "interface_energy_with_no_reservoir_J_per_m2": 1.69, "values_are": "means over the cells", "cells_without_a_result": 0, "barrier_standard_error_eV": 0.21, "barrier_standard_error_is": "from these cells' scatter", "chemical_potentials_against_the_elements_eV": {"Al": -0.3, "Ga": -0.23, "Sb": -0.23, "Cr": -0.07, "Ge": -0.22}, "cells": [{"contact_face": "(100)", "contact_strains_percent": [1.7, -4.3], "area_angstrom2": 80.4, "formula": "Al23Cr80Ga20Ge28Sb39", "electron_barrier_eV": 0.22, "hole_barrier_eV": 0.63, "interface_energy_J_per_m2": 1.74, "rough_electron_barriers_at_the_semiconductors_upper_and_lower_faces_from_the_field_in_its_middle_eV": [0.27, 0.16], "k_mesh": [4, 2, 1], "largest_force_eV_per_angstrom": 0.073, "relaxation_settled": true, "thickest_mixed_layer_angstrom": 0.0, "contact_atoms": 108, "contact_atoms_over_3.6_angstrom_from_the_semiconductors": 76, "structure_from_the_learned_potential": {"lattice_angstrom": [[0.0, 6.152, 0.0], [-13.075, 0.0, 0.0], [4.159, 0.111, 44.249]], "species": ["Ge", "Cr", "Cr", "Ge", "Cr", "Ge", "Cr", "Cr", "Cr", "Cr", "Ge", "Cr", "Cr", "Cr", "Cr", "Cr", "Cr", "Ge", "Cr", "Cr", "Cr", "Cr", "Cr", "Cr", "Cr", "Ge", "Ge", "Ge", "Al", "Al", "Al", "Ga", "Al", "Sb", "Sb", "Sb", "Sb", "Sb", "Ga", "Ga", "Sb", "Ga", "Sb", "Al", "Al", "Sb", "Al", "Sb", "Sb", "Ga", "Sb", "Sb", "Ga", "Ga", "Sb", "Al", "Sb", "Al", "Sb", "Al", "Ga", "Sb", "Ga", "Sb", "Ga", "Sb", "Sb", "Al", "Sb", "Al", "Sb", "Al", "Ga", "Sb", "Ga", "Sb", "Ga", "Sb", "Sb", "Al", "Sb", "Al", "Sb", "Al", "Ga", "Sb", "Ga", "Sb", "Ga", "Sb", "Sb", "Sb", "Al", "Al", "Al", "Sb", "Ga", "Ga", "Sb", "Sb", "Ga", "Sb", "Sb", "Sb", "Sb", "Al", "Ga", "Al", "Al", "Al", "Ge", "Ge", "Ge", "Cr", "Cr", "Cr", "Cr", "Cr", "Cr", "Cr", "Cr", "Ge", "Cr", "Cr", "Cr", "Cr", "Cr", "Cr", "Cr", "Ge", "Cr", "Cr", "Cr", "Ge", "Ge", "Cr", "Ge", "Cr", "Cr", "Cr", "Cr", "Cr", "Cr", "Cr", "Cr", "Cr", "Ge", "Ge", "Ge", "Ge", "Cr", "Cr", "Cr", "Cr", "Cr", "Cr", "Cr", "Cr", "Cr", "Cr", "Cr", "Cr", "Ge", "Ge", "Ge", "Ge", "Cr", "Cr", "Cr", "Cr", "Cr", "Cr", "Cr", "Cr", "Cr", "Cr", "Cr", "Cr", "Ge", "Ge", "Ge", "Ge", "Cr", "Cr", "Cr", "Cr", "Cr", "Cr", "Cr", "Cr"], "cartesian_positions_angstrom": [[-7.41, 0.878, -18.708], [-1.723, 3.19, -18.688], [-0.039, 4.709, -18.671], [-4.15, 3.967, -18.651], [-8.237, 3.201, -18.625], [-10.692, 3.952, -18.611], [-6.602, 4.699, -18.629], [-4.966, 0.137, -18.623], [-9.865, 1.611, -18.601], [-3.333, 1.634, -18.611], [-0.868, 0.871, -18.598], [-11.503, 0.116, -18.565], [-2.547, 5.519, -17.481], [-12.287, 2.378, -17.44], [-5.792, 2.451, -17.434], [-9.03, 5.471, -17.397], [-6.558, 0.115, -16.535], [-0.897, 3.945, -16.515], [-8.242, 1.63, -16.526], [-9.824, 3.124, -16.437], [-3.284, 3.251, -16.415], [-5.006, 4.727, -16.411], [-1.7, 1.654, -16.37], [-0.048, 0.088, -16.288], [-11.523, 4.599, -16.271], [-4.162, 0.934, -16.281], [-10.651, 0.783, -16.235], [-7.44, 3.974, -16.252], [-2.318, 5.758, -14.967], [-12.397, 2.246, -14.918], [-6.144, 2.141, -14.863], [-8.105, 0.038, -14.612], [-1.979, 2.74, -14.105], [-9.907, 4.02, -14.015], [-12.945, 4.839, -13.898], [-4.261, 4.28, -13.841], [-11.006, 1.642, -12.206], [-6.464, 1.612, -12.163], [-8.786, 0.127, -12.141], [-4.372, 6.146, -11.837], [-2.15, 1.461, -11.794], [-13.01, 0.043, -11.609], [-8.723, 4.661, -9.96], [-10.86, 3.045, -9.905], [-6.542, 3.114, -9.907], [-4.376, 4.62, -9.694], [-2.206, 3.094, -9.709], [-13.044, 4.527, -9.627], [-6.576, 1.578, -7.694], [-8.71, 6.117, -7.674], [-10.849, 1.557, -7.674], [-2.177, 1.517, -7.589], [-4.398, 0.051, -7.567], [-13.034, 0.039, -7.563], [-8.716, 4.62, -5.448], [-10.896, 3.076, -5.448], [-4.358, 4.62, -5.448], [-6.537, 3.076, -5.448], [0.0, 4.62, -5.448], [-2.179, 3.076, -5.448], [-8.716, 0.0, -3.269], [-10.896, 1.532, -3.269], [-4.358, 0.0, -3.269], [-6.537, 1.532, -3.269], [0.0, 0.0, -3.269], [-2.179, 1.532, -3.269], [-8.716, 4.62, -1.09], [-10.896, 3.076, -1.09], [-4.358, 4.62, -1.09], [-6.537, 3.076, -1.09], [0.0, 4.62, -1.09], [-2.179, 3.076, -1.09], [-8.716, 0.0, 1.09], [-10.896, 1.532, 1.09], [-4.358, 0.0, 1.09], [-6.537, 1.532, 1.09], [0.0, 0.0, 1.09], [-2.179, 1.532, 1.09], [-8.716, 4.62, 3.269], [-10.896, 3.076, 3.269], [-4.358, 4.62, 3.269], [-6.537, 3.076, 3.269], [0.0, 4.62, 3.269], [-2.179, 3.076, 3.269], [-8.716, 0.0, 5.448], [-10.896, 1.532, 5.448], [-4.358, 0.0, 5.448], [-6.537, 1.532, 5.448], [0.0, 0.0, 5.448], [-2.179, 1.532, 5.448], [-8.685, 4.52, 7.516], [-0.021, 4.563, 7.548], [-10.911, 3.078, 7.582], [-2.212, 3.068, 7.672], [-6.482, 3.034, 7.671], [-4.363, 4.658, 7.734], [-8.673, 0.036, 9.509], [-0.035, 6.128, 9.652], [-10.895, 1.461, 9.676], [-2.12, 1.559, 9.922], [-4.429, 0.089, 9.931], [-6.647, 1.638, 9.955], [-0.051, 4.332, 11.715], [-8.652, 4.88, 11.805], [-4.817, 3.152, 11.918], [-10.818, 2.825, 11.965], [-3.945, 6.066, 12.406], [-2.018, 2.19, 12.617], [-11.146, 5.841, 12.782], [-8.168, 2.364, 12.814], [-13.055, 1.03, 14.105], [-6.484, 0.892, 14.128], [-3.237, 4.09, 14.163], [-8.956, 0.208, 14.186], [-4.094, 1.738, 14.223], [-10.586, 1.737, 14.24], [-7.364, 4.699, 14.268], [-12.194, 3.349, 14.271], [-0.807, 4.829, 14.272], [-5.747, 3.299, 14.328], [-2.395, 0.25, 14.349], [-9.815, 4.043, 14.383], [-1.614, 2.55, 15.24], [-4.888, 5.567, 15.254], [-11.458, 5.624, 15.325], [-8.131, 2.494, 15.342], [-7.344, 0.222, 16.459], [-12.245, 1.739, 16.462], [-5.709, 1.729, 16.464], [-9.787, 0.973, 16.482], [-4.087, 3.318, 16.469], [-0.81, 0.247, 16.47], [-2.431, 4.83, 16.49], [-13.064, 4.068, 16.508], [-3.272, 1.007, 16.502], [-8.948, 4.814, 16.543], [-6.526, 4.06, 16.553], [-10.637, 3.292, 16.557], [-4.884, 5.597, 17.565], [-1.62, 2.53, 17.565], [-11.427, 5.599, 17.601], [-8.163, 2.511, 17.613], [-4.089, 1.738, 18.772], [-0.82, 4.817, 18.77], [-10.621, 1.734, 18.772], [-7.357, 4.813, 18.793], [-3.26, 4.059, 18.758], [-13.064, 0.99, 18.758], [-9.79, 4.06, 18.797], [-6.52, 0.976, 18.757], [-2.428, 0.232, 18.763], [-12.233, 3.309, 18.774], [-8.967, 0.232, 18.776], [-5.694, 3.301, 18.788], [-4.89, 5.598, 19.92], [-1.623, 2.524, 19.908], [-11.431, 5.602, 19.926], [-8.15, 2.515, 19.936], [-2.43, 4.81, 21.047], [-12.237, 1.732, 21.052], [-8.96, 4.814, 21.062], [-5.701, 1.731, 21.06], [-3.254, 0.986, 21.047], [-13.063, 4.06, 21.05], [-9.792, 0.984, 21.064], [-6.522, 4.062, 21.068], [-0.813, 0.235, 21.049], [-10.624, 3.306, 21.06], [-7.346, 0.238, 21.063], [-4.083, 3.309, 21.052], [-4.891, 5.602, 22.188], [-1.623, 2.523, 22.181], [-11.432, 5.599, 22.184], [-8.15, 2.515, 22.195], [-4.095, 1.742, 23.321], [-0.818, 4.817, 23.328], [-10.62, 1.735, 23.351], [-7.353, 4.808, 23.353], [-3.26, 4.063, 23.334], [-13.064, 0.99, 23.341], [-9.788, 4.059, 23.323], [-6.525, 0.973, 23.366], [-2.423, 0.228, 23.317], [-12.232, 3.31, 23.333], [-8.967, 0.233, 23.356], [-5.701, 3.304, 23.352], [-4.898, 5.583, 24.556], [-1.613, 2.54, 24.519], [-11.422, 5.605, 24.506], [-8.154, 2.519, 24.528]]}, "structure_relaxed_in_r2scan": {"lattice_angstrom": [[0.0, 6.152, 0.0], [-13.075, 0.0, 0.0], [4.115, 0.094, 44.24]], "species": ["Ge", "Cr", "Cr", "Ge", "Cr", "Ge", "Cr", "Cr", "Cr", "Cr", "Ge", "Cr", "Cr", "Cr", "Cr", "Cr", "Cr", "Ge", "Cr", "Cr", "Cr", "Cr", "Cr", "Cr", "Cr", "Ge", "Ge", "Ge", "Al", "Al", "Al", "Ga", "Al", "Sb", "Sb", "Sb", "Sb", "Sb", "Ga", "Ga", "Sb", "Ga", "Sb", "Al", "Al", "Sb", "Al", "Sb", "Sb", "Ga", "Sb", "Sb", "Ga", "Ga", "Sb", "Al", "Sb", "Al", "Sb", "Al", "Ga", "Sb", "Ga", "Sb", "Ga", "Sb", "Sb", "Al", "Sb", "Al", "Sb", "Al", "Ga", "Sb", "Ga", "Sb", "Ga", "Sb", "Sb", "Al", "Sb", "Al", "Sb", "Al", "Ga", "Sb", "Ga", "Sb", "Ga", "Sb", "Sb", "Sb", "Al", "Al", "Al", "Sb", "Ga", "Ga", "Sb", "Sb", "Ga", "Sb", "Sb", "Sb", "Sb", "Al", "Ga", "Al", "Al", "Al", "Ge", "Ge", "Ge", "Cr", "Cr", "Cr", "Cr", "Cr", "Cr", "Cr", "Cr", "Ge", "Cr", "Cr", "Cr", "Cr", "Cr", "Cr", "Cr", "Ge", "Cr", "Cr", "Cr", "Ge", "Ge", "Cr", "Ge", "Cr", "Cr", "Cr", "Cr", "Cr", "Cr", "Cr", "Cr", "Cr", "Ge", "Ge", "Ge", "Ge", "Cr", "Cr", "Cr", "Cr", "Cr", "Cr", "Cr", "Cr", "Cr", "Cr", "Cr", "Cr", "Ge", "Ge", "Ge", "Ge", "Cr", "Cr", "Cr", "Cr", "Cr", "Cr", "Cr", "Cr", "Cr", "Cr", "Cr", "Cr", "Ge", "Ge", "Ge", "Ge", "Cr", "Cr", "Cr", "Cr", "Cr", "Cr", "Cr", "Cr"], "cartesian_positions_angstrom": [[-7.399, 0.893, -18.738], [-1.704, 3.196, -18.689], [-0.02, 4.737, -18.675], [-4.148, 3.983, -18.66], [-8.22, 3.202, -18.62], [-10.669, 3.969, -18.572], [-6.579, 4.734, -18.626], [-4.951, 0.139, -18.641], [-9.852, 1.655, -18.616], [-3.312, 1.667, -18.618], [-0.853, 0.884, -18.59], [-11.495, 0.12, -18.57], [-2.532, 5.515, -17.496], [-12.268, 2.381, -17.431], [-5.778, 2.462, -17.487], [-9.007, 5.501, -17.453], [-6.531, 0.164, -16.548], [-0.856, 3.949, -16.518], [-8.208, 1.658, -16.55], [-9.798, 3.184, -16.319], [-3.282, 3.32, -16.396], [-4.987, 4.696, -16.339], [-1.701, 1.646, -16.345], [-0.023, 0.127, -16.228], [-11.486, 4.602, -16.159], [-4.148, 0.945, -16.324], [-10.611, 0.808, -16.273], [-7.414, 4.0, -16.284], [-2.343, 5.686, -14.998], [-12.324, 2.245, -14.864], [-6.097, 2.221, -14.922], [-8.159, 0.001, -14.7], [-1.942, 2.767, -14.09], [-9.904, 4.122, -13.877], [-13.008, 4.839, -13.841], [-4.274, 4.217, -13.776], [-11.052, 1.65, -12.168], [-6.504, 1.613, -12.247], [-8.84, 0.136, -12.177], [-4.369, 6.189, -11.885], [-2.142, 1.478, -11.788], [-13.021, 0.041, -11.566], [-8.719, 4.682, -9.965], [-10.855, 3.061, -9.884], [-6.553, 3.094, -9.942], [-4.388, 4.631, -9.744], [-2.212, 3.099, -9.698], [-13.05, 4.527, -9.598], [-6.574, 1.572, -7.696], [-8.704, 6.113, -7.675], [-10.848, 1.542, -7.661], [-2.197, 1.503, -7.58], [-4.409, 0.026, -7.592], [-13.045, 0.045, -7.559], [-8.716, 4.62, -5.448], [-10.896, 3.076, -5.448], [-4.358, 4.62, -5.448], [-6.537, 3.076, -5.448], [0.0, 4.62, -5.448], [-2.179, 3.076, -5.448], [-8.716, 0.0, -3.269], [-10.896, 1.532, -3.269], [-4.358, 0.0, -3.269], [-6.537, 1.532, -3.269], [0.0, 0.0, -3.269], [-2.179, 1.532, -3.269], [-8.716, 4.62, -1.09], [-10.896, 3.076, -1.09], [-4.358, 4.62, -1.09], [-6.537, 3.076, -1.09], [0.0, 4.62, -1.09], [-2.179, 3.076, -1.09], [-8.716, 0.0, 1.09], [-10.896, 1.532, 1.09], [-4.358, 0.0, 1.09], [-6.537, 1.532, 1.09], [0.0, 0.0, 1.09], [-2.179, 1.532, 1.09], [-8.716, 4.62, 3.269], [-10.896, 3.076, 3.269], [-4.358, 4.62, 3.269], [-6.537, 3.076, 3.269], [0.0, 4.62, 3.269], [-2.179, 3.076, 3.269], [-8.716, 0.0, 5.448], [-10.896, 1.532, 5.448], [-4.358, 0.0, 5.448], [-6.537, 1.532, 5.448], [0.0, 0.0, 5.448], [-2.179, 1.532, 5.448], [-8.679, 4.52, 7.49], [-0.021, 4.586, 7.56], [-10.912, 3.1, 7.564], [-2.206, 3.064, 7.7], [-6.472, 3.056, 7.672], [-4.355, 4.684, 7.747], [-8.656, 0.062, 9.44], [0.006, 6.164, 9.663], [-10.862, 1.484, 9.647], [-2.12, 1.539, 9.95], [-4.455, 0.12, 9.965], [-6.682, 1.692, 9.966], [-0.04, 4.259, 11.611], [-8.704, 4.908, 11.743], [-4.698, 3.159, 11.864], [-10.768, 2.834, 11.934], [-4.137, 5.971, 12.435], [-2.009, 2.216, 12.627], [-11.203, 5.786, 12.774], [-8.007, 2.425, 12.693], [-13.085, 1.026, 14.118], [-6.5, 0.892, 14.135], [-3.26, 4.077, 14.164], [-8.97, 0.271, 14.053], [-4.097, 1.701, 14.132], [-10.636, 1.723, 14.207], [-7.387, 4.684, 14.212], [-12.209, 3.4, 14.201], [-0.834, 4.787, 14.184], [-5.768, 3.338, 14.245], [-2.399, 0.229, 14.337], [-9.812, 4.05, 14.354], [-1.646, 2.54, 15.248], [-4.913, 5.558, 15.258], [-11.494, 5.614, 15.308], [-8.143, 2.489, 15.29], [-7.377, 0.221, 16.434], [-12.27, 1.756, 16.434], [-5.729, 1.752, 16.442], [-9.809, 0.976, 16.434], [-4.11, 3.302, 16.435], [-0.84, 0.235, 16.443], [-2.466, 4.844, 16.463], [-13.109, 4.067, 16.475], [-3.308, 1.005, 16.472], [-8.979, 4.836, 16.513], [-6.555, 4.061, 16.51], [-10.663, 3.289, 16.521], [-4.915, 5.6, 17.534], [-1.657, 2.53, 17.539], [-11.449, 5.605, 17.551], [-8.199, 2.517, 17.553], [-4.112, 1.75, 18.747], [-0.839, 4.826, 18.752], [-10.644, 1.743, 18.738], [-7.378, 4.834, 18.763], [-3.291, 4.065, 18.733], [-13.091, 0.992, 18.726], [-9.819, 4.062, 18.766], [-6.553, 0.987, 18.727], [-2.458, 0.227, 18.734], [-12.267, 3.302, 18.749], [-9.006, 0.232, 18.746], [-5.729, 3.3, 18.754], [-4.926, 5.606, 19.903], [-1.65, 2.529, 19.884], [-11.46, 5.608, 19.899], [-8.181, 2.517, 19.908], [-2.465, 4.825, 21.026], [-12.269, 1.746, 21.029], [-8.995, 4.827, 21.041], [-5.737, 1.744, 21.039], [-3.284, 0.989, 21.023], [-13.09, 4.064, 21.027], [-9.82, 0.989, 21.042], [-6.554, 4.059, 21.042], [-0.837, 0.229, 21.024], [-10.647, 3.299, 21.036], [-7.373, 0.227, 21.04], [-4.108, 3.306, 21.034], [-4.926, 5.605, 22.163], [-1.652, 2.529, 22.154], [-11.458, 5.606, 22.162], [-8.18, 2.519, 22.176], [-4.127, 1.756, 23.3], [-0.835, 4.827, 23.298], [-10.639, 1.743, 23.343], [-7.371, 4.825, 23.337], [-3.291, 4.068, 23.327], [-13.088, 0.994, 23.325], [-9.815, 4.059, 23.308], [-6.563, 0.983, 23.352], [-2.454, 0.223, 23.295], [-12.264, 3.304, 23.308], [-9.004, 0.226, 23.342], [-5.745, 3.306, 23.34], [-4.941, 5.582, 24.536], [-1.644, 2.542, 24.493], [-11.447, 5.606, 24.505], [-8.18, 2.53, 24.548]]}}, {"contact_face": "(110)", "contact_strains_percent": [-4.1, -4.3], "area_angstrom2": 53.6, "formula": "Al12Cr48Ga14Ge20Sb26", "electron_barrier_eV": 0.64, "hole_barrier_eV": 0.21, "interface_energy_J_per_m2": 1.39, "k_mesh": [4, 4, 1], "largest_force_eV_per_angstrom": 0.083, "relaxation_settled": true, "thickest_mixed_layer_angstrom": 0.0, "contact_atoms": 68, "contact_atoms_over_3.6_angstrom_from_the_semiconductors": 60, "structure_from_the_learned_potential": {"lattice_angstrom": [[4.358, 6.152, 0.0], [-4.358, 6.152, 0.0], [2.165, 3.066, 44.316]], "species": ["Cr", "Cr", "Cr", "Cr", "Cr", "Cr", "Cr", "Cr", "Cr", "Cr", "Cr", "Cr", "Ge", "Ge", "Ge", "Ge", "Ga", "Ga", "Sb", "Sb", "Sb", "Sb", "Al", "Al", "Ga", "Ga", "Sb", "Sb", "Sb", "Al", "Sb", "Al", "Ga", "Sb", "Ga", "Sb", "Sb", "Al", "Sb", "Al", "Ga", "Sb", "Ga", "Sb", "Sb", "Al", "Sb", "Al", "Ga", "Sb", "Ga", "Sb", "Al", "Al", "Sb", "Sb", "Sb", "Sb", "Ga", "Ga", "Al", "Al", "Sb", "Sb", "Sb", "Sb", "Ga", "Ga", "Ge", "Ge", "Ge", "Ge", "Cr", "Cr", "Cr", "Cr", "Cr", "Cr", "Cr", "Cr", "Cr", "Cr", "Cr", "Cr", "Ge", "Ge", "Ge", "Ge", "Cr", "Cr", "Cr", "Cr", "Cr", "Cr", "Cr", "Cr", "Cr", "Cr", "Cr", "Cr", "Ge", "Ge", "Ge", "Ge", "Cr", "Cr", "Cr", "Cr", "Cr", "Cr", "Cr", "Cr", "Cr", "Cr", "Cr", "Cr", "Ge", "Ge", "Ge", "Ge"], "cartesian_positions_angstrom": [[-2.174, 3.158, -16.865], [2.184, 3.158, -16.865], [0.007, 4.642, -16.847], [0.007, 10.794, -16.847], [1.107, 6.978, -16.129], [-3.251, 6.978, -16.129], [3.266, 6.978, -16.128], [-1.092, 6.978, -16.128], [-2.17, 4.669, -15.344], [2.189, 4.669, -15.344], [0.007, 9.219, -15.341], [0.007, 3.067, -15.341], [2.186, 8.489, -14.378], [-2.172, 8.489, -14.378], [0.009, 5.453, -14.364], [0.009, 11.605, -14.364], [0.003, 6.138, -11.99], [0.003, 12.29, -11.99], [2.185, 7.624, -11.849], [-2.174, 7.624, -11.849], [0.005, 4.612, -9.825], [0.005, 10.763, -9.825], [-2.174, 3.108, -9.775], [2.184, 3.108, -9.775], [0.004, 6.152, -7.638], [0.004, 12.304, -7.638], [2.184, 7.688, -7.623], [-2.174, 7.688, -7.624], [0.0, 10.772, -5.448], [2.179, 3.076, -5.448], [0.0, 4.62, -5.448], [-2.179, 3.076, -5.448], [4.358, 6.152, -3.269], [-2.179, 7.684, -3.269], [0.0, 6.152, -3.269], [2.179, 7.684, -3.269], [0.0, 10.772, -1.09], [2.179, 3.076, -1.09], [0.0, 4.62, -1.09], [-2.179, 3.076, -1.09], [4.358, 6.152, 1.09], [-2.179, 7.684, 1.09], [0.0, 6.152, 1.09], [2.179, 7.684, 1.09], [0.0, 10.772, 3.269], [2.179, 3.076, 3.269], [0.0, 4.62, 3.269], [-2.179, 3.076, 3.269], [4.358, 6.152, 5.448], [-2.179, 7.684, 5.448], [0.0, 6.152, 5.448], [2.179, 7.684, 5.448], [-2.183, 9.229, 7.617], [2.175, 9.229, 7.617], [-0.004, 10.766, 7.631], [-0.003, 4.615, 7.632], [-2.184, 7.686, 9.793], [2.176, 7.685, 9.793], [-0.005, 12.3, 9.817], [-0.006, 6.149, 9.818], [2.168, 3.099, 11.945], [-2.191, 3.098, 11.944], [-0.012, 4.603, 12.0], [-0.01, 10.755, 12.002], [-2.186, 7.612, 14.023], [2.172, 7.612, 14.022], [-0.007, 6.126, 14.17], [-0.008, 12.279, 14.171], [-0.008, 5.443, 16.543], [-0.008, 11.595, 16.543], [-2.19, 8.481, 16.55], [2.168, 8.48, 16.55], [-0.012, 3.057, 17.518], [-0.012, 9.208, 17.518], [2.171, 4.657, 17.521], [-2.188, 4.657, 17.521], [-1.111, 6.97, 18.302], [3.247, 6.97, 18.302], [1.092, 6.968, 18.302], [-3.266, 6.968, 18.302], [-0.009, 4.634, 19.03], [-0.009, 10.786, 19.03], [2.17, 3.147, 19.045], [-2.188, 3.147, 19.045], [2.17, 5.424, 19.953], [-2.188, 5.424, 19.953], [-0.008, 2.352, 19.954], [-0.008, 8.504, 19.954], [2.171, 7.731, 20.797], [-2.188, 7.731, 20.797], [-0.009, 0.041, 20.788], [-0.009, 6.193, 20.789], [-1.1, 10.04, 21.594], [-1.1, 3.888, 21.594], [1.08, 10.039, 21.594], [1.08, 3.887, 21.594], [2.171, 6.195, 22.392], [-2.187, 6.195, 22.392], [-0.009, 1.579, 22.392], [-0.009, 7.731, 22.392], [-2.188, 8.502, 23.247], [2.17, 8.502, 23.247], [-0.008, 11.579, 23.245], [-0.008, 5.427, 23.245], [2.171, 4.655, 24.101], [-2.187, 4.655, 24.101], [-0.009, 9.271, 24.101], [-0.009, 3.119, 24.101], [-1.099, 6.964, 24.899], [3.259, 6.964, 24.899], [1.08, 6.963, 24.9], [-3.278, 6.963, 24.9], [2.172, 3.116, 25.704], [-2.187, 3.116, 25.704], [-0.008, 10.806, 25.696], [-0.008, 4.654, 25.696], [-2.188, 5.428, 26.538], [2.17, 5.428, 26.538], [-0.008, 8.499, 26.539], [-0.008, 2.347, 26.539]]}, "structure_relaxed_in_r2scan": {"lattice_angstrom": [[4.358, 6.152, 0.0], [-4.358, 6.152, 0.0], [2.168, 3.085, 44.371]], "species": ["Cr", "Cr", "Cr", "Cr", "Cr", "Cr", "Cr", "Cr", "Cr", "Cr", "Cr", "Cr", "Ge", "Ge", "Ge", "Ge", "Ga", "Ga", "Sb", "Sb", "Sb", "Sb", "Al", "Al", "Ga", "Ga", "Sb", "Sb", "Sb", "Al", "Sb", "Al", "Ga", "Sb", "Ga", "Sb", "Sb", "Al", "Sb", "Al", "Ga", "Sb", "Ga", "Sb", "Sb", "Al", "Sb", "Al", "Ga", "Sb", "Ga", "Sb", "Al", "Al", "Sb", "Sb", "Sb", "Sb", "Ga", "Ga", "Al", "Al", "Sb", "Sb", "Sb", "Sb", "Ga", "Ga", "Ge", "Ge", "Ge", "Ge", "Cr", "Cr", "Cr", "Cr", "Cr", "Cr", "Cr", "Cr", "Cr", "Cr", "Cr", "Cr", "Ge", "Ge", "Ge", "Ge", "Cr", "Cr", "Cr", "Cr", "Cr", "Cr", "Cr", "Cr", "Cr", "Cr", "Cr", "Cr", "Ge", "Ge", "Ge", "Ge", "Cr", "Cr", "Cr", "Cr", "Cr", "Cr", "Cr", "Cr", "Cr", "Cr", "Cr", "Cr", "Ge", "Ge", "Ge", "Ge"], "cartesian_positions_angstrom": [[-2.175, 3.15, -16.868], [2.183, 3.15, -16.868], [0.004, 4.609, -16.84], [0.004, 10.761, -16.84], [1.111, 6.957, -16.108], [-3.247, 6.957, -16.108], [3.256, 6.957, -16.107], [-1.103, 6.957, -16.107], [-2.175, 4.638, -15.349], [2.183, 4.638, -15.349], [0.004, 9.213, -15.347], [0.004, 3.061, -15.347], [2.183, 8.462, -14.349], [-2.175, 8.462, -14.349], [0.004, 5.437, -14.347], [0.004, 11.589, -14.347], [0.002, 6.139, -11.966], [0.002, 12.292, -11.966], [2.182, 7.63, -11.826], [-2.177, 7.63, -11.826], [0.002, 4.624, -9.802], [0.002, 10.776, -9.802], [-2.177, 3.119, -9.758], [2.181, 3.119, -9.758], [0.001, 6.154, -7.628], [0.001, 12.306, -7.628], [2.18, 7.687, -7.623], [-2.178, 7.687, -7.623], [0.0, 10.772, -5.448], [2.179, 3.076, -5.448], [0.0, 4.62, -5.448], [-2.179, 3.076, -5.448], [4.358, 6.152, -3.269], [-2.179, 7.684, -3.269], [0.0, 6.152, -3.269], [2.179, 7.684, -3.269], [0.0, 10.772, -1.09], [2.179, 3.076, -1.09], [0.0, 4.62, -1.09], [-2.179, 3.076, -1.09], [4.358, 6.152, 1.09], [-2.179, 7.684, 1.09], [0.0, 6.152, 1.09], [2.179, 7.684, 1.09], [0.0, 10.772, 3.269], [2.179, 3.076, 3.269], [0.0, 4.62, 3.269], [-2.179, 3.076, 3.269], [4.358, 6.152, 5.448], [-2.179, 7.684, 5.448], [0.0, 6.152, 5.448], [2.179, 7.684, 5.448], [-2.181, 9.233, 7.615], [2.177, 9.233, 7.615], [-0.002, 10.78, 7.625], [-0.002, 4.628, 7.625], [-2.183, 7.694, 9.791], [2.176, 7.694, 9.791], [-0.004, 12.315, 9.8], [-0.004, 6.163, 9.8], [2.174, 3.125, 11.924], [-2.184, 3.125, 11.924], [-0.005, 4.629, 11.969], [-0.005, 10.781, 11.969], [-2.185, 7.633, 13.99], [2.173, 7.633, 13.99], [-0.006, 6.144, 14.131], [-0.006, 12.296, 14.131], [-0.007, 5.442, 16.51], [-0.007, 11.594, 16.51], [-2.186, 8.469, 16.51], [2.172, 8.469, 16.51], [-0.007, 3.066, 17.508], [-0.007, 9.218, 17.508], [2.172, 4.644, 17.511], [-2.186, 4.644, 17.511], [-1.114, 6.964, 18.27], [3.244, 6.964, 18.27], [1.1, 6.964, 18.27], [-3.258, 6.963, 18.27], [-0.007, 4.616, 19.001], [-0.007, 10.768, 19.001], [2.172, 3.157, 19.03], [-2.186, 3.157, 19.03], [2.172, 5.427, 19.933], [-2.186, 5.427, 19.933], [-0.007, 2.333, 19.927], [-0.007, 8.485, 19.927], [2.172, 7.724, 20.809], [-2.186, 7.724, 20.809], [-0.007, 0.034, 20.807], [-0.007, 6.186, 20.807], [-1.088, 10.031, 21.58], [-1.088, 3.879, 21.58], [1.074, 10.031, 21.58], [1.074, 3.879, 21.58], [2.172, 6.189, 22.388], [-2.186, 6.189, 22.388], [-0.007, 1.565, 22.388], [-0.007, 7.717, 22.388], [-2.186, 8.494, 23.263], [2.172, 8.494, 23.263], [-0.007, 11.57, 23.269], [-0.007, 5.418, 23.269], [2.172, 4.641, 24.144], [-2.186, 4.641, 24.144], [-0.007, 9.266, 24.143], [-0.007, 3.114, 24.143], [-1.105, 6.956, 24.952], [3.254, 6.956, 24.952], [1.09, 6.956, 24.952], [-3.268, 6.956, 24.952], [2.172, 3.111, 25.724], [-2.186, 3.111, 25.724], [-0.007, 10.801, 25.722], [-0.007, 4.649, 25.722], [-2.186, 5.411, 26.605], [2.172, 5.411, 26.605], [-0.007, 8.505, 26.6], [-0.007, 2.353, 26.6]]}}], "notes_on_the_results": {"notes": ["the search could add or remove atoms at the chemical potentials given, as if from a reservoir, and the interface energy includes what that gained; had the two crystals been their only source, with pure elements left over or the alloy's proportions shifted, the same cells would give 1.69 J/m², or less if those elements reacted in turn"]}, "run_times": ["structure search with the learned potential PET-MAD, 3 runs (120 to 190 atoms): 729 to 1,264 s each on 16 vCPUs (AMD EPYC).", "r²SCAN relaxation in our DFT code, 2 runs (120 to 190 atoms): 151 to 834 s each on 16 vCPUs (AMD EPYC).", "r²SCAN single point in our DFT code (190 atoms): 876 s on 60 vCPUs (Intel Xeon).", "r²SCAN single point in our DFT code (120 atoms): 202 s on 16 vCPUs (Intel Xeon)."]}